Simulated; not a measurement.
{"formula": "Gd2WO6", "space_group": "C2/c", "property": "Mössbauer parameters", "of": {"nucleus": "155Gd"}, "method": {"name": "r²SCAN", "program": "dft", "known_error": "In our tests its isomer shifts missed 17 measured ones by 0.02 mm/s on average, of a range of 0.7."}, "notes": ["The parameters are for atoms at rest. Velocities are for the γ ray of 86.5 keV. The coupling is eQVzz, for the ground level's tabulated quadrupole moment Q of +1270 mb (Stone, IAEA, INDC(NDS)-0833, 2021). A site's number counts its element's sites in the structure's order.", "The isomer shift is against a source in SmPd₃, from the density at the nucleus by a straight line that is fitted to the measured shifts of 17 sites. Thirteen of those sites are in closely related silicides, and none is in an oxide. In our tests on three metals, Vzz was 0.4 to 1.6 times the measured one.", "Spin–orbit coupling is left out, which can move the gradients at and beside Gd and W. In our tests it moved some heavy elements' by next to nothing, and Bi's in Bi₂Se₃ by over half.", "The gradients are those of the magnetic state, whose order, uneven filling of the orbitals or slight distortion can give a site a gradient or an asymmetry that the structure's symmetry forbids.", "Where the asymmetry is near 1, the signs and Vzz's axis say little.", "The remaining notes are on the crystal's structure and ground state.", "In a wide-gap oxide of Ti, V, Nb, Ta, Mo or W, the gap in r²SCAN is typically 0 to 15% below the measured edge of absorption, by our tests.", "r²SCAN can choose the wrong magnetic order, or give one to a crystal that really has none."], "caution": "The crystal's structure or ground state is in some doubt; see the notes after the results.", "values": {"sites": {"Gd1": {"isomer_shift_mm_per_s": 0.53, "quadrupole_coupling_mm_per_s": -3.12, "Vzz_1e21_V_per_m2": -7.09, "asymmetry": 0.85, "Vzz_axis": "at 79° to its shortest bond (to O)"}, "Gd2": {"isomer_shift_mm_per_s": 0.58, "quadrupole_coupling_mm_per_s": 4.58, "Vzz_1e21_V_per_m2": 10.4, "asymmetry": 0.64, "Vzz_axis": "at 85° to its shortest bond (to O)"}, "Gd3": {"isomer_shift_mm_per_s": 0.56, "quadrupole_coupling_mm_per_s": 7.23, "Vzz_1e21_V_per_m2": 16.4, "asymmetry": 0.63, "Vzz_axis": "at 76° to its shortest bond (to O)"}}, "mean_isomer_shift_mm_per_s": 0.56}, "structure": {"cell": {"a": 16.426, "b": 11.174, "c": 5.424, "beta": 107.65}, "sites": [["Gd", "4e", 0, 0.1082, 0.25], ["Gd", "4e", 0, 0.6332, 0.25], ["Gd", "8f", 0.1715, 0.1155, 0.884], ["W", "8f", 0.1533, 0.3544, 0.4366], ["O", "8f", 0.0761, 0.238, 0.5804], ["O", "8f", 0.0802, 0.4658, 0.4826], ["O", "8f", 0.092, 0.0161, 0.0784], ["O", "8f", 0.1044, 0.2797, 0.1272], ["O", "8f", 0.2306, 0.295, 0.7328], ["O", "8f", 0.2328, 0.4478, 0.3604]], "relaxed_in": "r²SCAN", "starting_structure": "a calculated one from the Open Quantum Materials Database"}, "ground_state": {"method": "r²SCAN", "program": "dft", "energy_above_hull_meV_per_atom": 0, "magnetic_order": "antiferromagnetic", "kind_of_order_is_decided_in_this_method": false}, "notes_on_the_results": {"notes": ["No hyperfine field is given, since in our tests at Eu and Gd its contact part was 3 to 8 times the whole measured field.", "The remaining notes are on the crystal's structure and ground state.", "The magnetic order is undecided, since the lowest states are too close to rank with confidence."]}, "run_times": {"this_property": ["r²SCAN single point with electric field gradients (36 atoms, 105 k-points, spin-polarised): 2.9 min on 16 vCPUs (AMD EPYC)."]}}